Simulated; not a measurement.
{"formula": "Ga3Sn", "space_group": "Fm-3m", "property": "orbital make-up of the electronic states", "method": {"name": "r²SCAN, with Löwdin's projections of the states", "program": "our DFT code", "known_error": "In our tests on 61 crystals, our DFT code and VASP agreed within 0.05 eV on a centre and 1 point on a share nine times in ten, but another choice of orbitals often changes a share by 10 to 60% of itself, and typically moves a centre by 0.1 eV, or by 0.3 for an early metal's d and 0.7 for a metal's p."}, "notes": ["Our DFT code projects the states on free atoms' orbitals, made orthogonal by Löwdin's method, and our own script averages over energy, so counts and shares are approximate.", "A shell's centre is the mean energy of the middle 80% of its filled states, over all its element's atoms, and its marks are the means around their 10% and 90% points. Its count includes its share of the bonds, so a formally empty shell has one too.", "Energies are from the Fermi level, and states are counted down to −17 eV. A shell may have gaps between its marks, so its centre is a mean and needn't be a level. Weight in a distant band can pull a mark far out, and the centre too.", "Densities of states are of both spins, and are converged to about 5%, except beside narrow peaks and in dips. Those at the Fermi level are averaged over about 0.1 eV, so beside a steep edge they take in its tail.", "The rest of the states lies in shells that aren't named, such as most elements' outer s, or in no orbital, as between the atoms.", "These states are calculated without spin–orbit coupling, which would split Sn 5p.", "The remaining notes are on the crystal's structure and ground state.", "r²SCAN puts grey tin, the reference for Sn, about 0.1 eV per atom too far below white tin, the metal (against the real difference in Mehl et al., arXiv:2010.07168). So a metal's formation energy can be about 0.1 eV too high for each Sn atom, as our fit to measured intermetallics also finds, with a wide scatter. That changes its energy above the hull only where elemental Sn is a competing phase."], "values": {"filled_shells": {"Ga 4s": {"electrons_per_atom": 1.4, "centre_eV": -5.02, "lower_mark_eV": -9.4, "upper_mark_eV": -1.2}, "Ga 4p": {"electrons_per_atom": 1.7, "centre_eV": -4.26, "lower_mark_eV": -9.4, "upper_mark_eV": -0.6}, "Sn 5s": {"electrons_per_atom": 1.4, "centre_eV": -6.54, "lower_mark_eV": -10.4, "upper_mark_eV": -1.7}, "Sn 5p": {"electrons_per_atom": 2.2, "centre_eV": -3.79, "lower_mark_eV": -8.4, "upper_mark_eV": -0.8}}, "states_at_the_fermi_level_per_eV_per_atom": 0.45, "mean_states_per_eV_per_atom_in_ranges_from_the_fermi_level": {"−1.5 to 0 eV": 0.39, "−0.3 to 0 eV": 0.42, "0 to 0.3 eV": 0.44, "0 to 1.5 eV": 0.46}, "shares_at_the_fermi_level_percent": {"Ga 4p": 57, "Ga 4s": 18, "Sn 5p": 17, "Sn 5s": 6, "the rest": 3}, "states_at_the_fermi_level_per_eV_per_atom_of_its_element": {"Ga 4s": 0.11, "Ga 4p": 0.35, "Sn 5s": 0.1, "Sn 5p": 0.31}}, "structure": {"cell": {"a": 6.92}, "sites": [["Ga", "4a", 0, 0, 0], ["Ga", "8c", 0.25, 0.25, 0.25], ["Sn", "4b", 0.5, 0.5, 0.5]], "relaxed_in": "r²SCAN", "starting_structure": "a calculated one from the Alexandria database"}, "ground_state": {"method": "r²SCAN", "program": "our DFT code", "energy_above_hull_meV_per_atom": 220, "magnetic_order": "none"}, "notes_on_the_results": {"notes": ["Within 1.5 eV of the Fermi level the density of states, per eV and atom and averaged over about 0.1 eV, is highest (0.53) at +1.30 eV. Within 1.5 eV of the Fermi level it is lowest (0.35) at −0.95 eV.", "The remaining notes are on the crystal's structure and ground state.", "Another structure of this formula, one from the Materials Project in space group I4/mmm, lies 21 meV per atom below the crystal."]}, "run_times": {"this_property": ["Our DFT code, r²SCAN single point with density of states (4 atoms, 9×9×9 k-mesh, 17×17×17 k-mesh for the density of states): 17 s on 4 vCPUs (Intel Xeon)."]}}